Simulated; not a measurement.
{"material": "amorphous SiO₂/largely crystalline HfO₂ with an oxide layer of 75% Sn and 25% Ag", "family": "dipole layers between amorphous silica and largely crystalline hafnia", "design": {"dopant": "Sn", "codopant": "Ag", "share": 25}, "added_cations_1e14_per_cm2": {"Ag": 1.81, "Sn": 5.44}, "method": "Learned potentials made this structure. NEP89 quenched the two films, and PET-MAD relaxed them, and then, with every mass set to 25 u, melted the middle of the stack at 5000 K, held it at 3200 K for 4.5 ps, cooled it to 1400 K in 9 ps and then to 100 K, and relaxed it. r²SCAN at 500 eV (PAW, Γ point, dipole correction) then relaxed it for up to 12 steps, towards 0.12 eV/Å. Atoms tagged 0 stayed where the potentials put them, and those tagged 2 moved as one body. The undoped stacks' and crystalline oxides' values were calculated beforehand in the DFT code, with the same PAW files. A threshold shift is the vacuum step of a blank, which is the same stack with a layer of HfO₂, less this stack's.", "check_against_measurements": "This method missed its check: for six elements, differences between mean shifts were 0.32 V off, where 0.25 was allowed and predicting no change gives 0.44. That supports a large change's direction, and not its size. The other quantities are unchecked. No measured shift was compared for Ag. No measured shift was compared for Sn.", "limits": "There is no silicon channel, gate metal or fixed charge, and the layer was put at the interface by hand. The potentials have no explicit long-range electrostatics. PET-MAD's energies favour large dipoles more than r²SCAN's do, so it probably exaggerates differences between layers. The slab's free faces can set its gap. The melt's height is fixed by an assumed volume for each oxide, which the added thickness mostly repeats.", "note": "This is one small glass. Its step scatters from glass to glass by 0.6 to 1.2 V, depending on the layer, so only the mean of many is a prediction. A state's shares are as the DFT code divides it among the atoms, and another division would give other shares.", "zero_of_the_shifts": "The blank only adds HfO₂ to HfO₂, which should shift nothing, yet its vacuum step lies 0.26 ± 0.05 V from that of the stack with no layer, for an unknown cause. So the zero of these shifts is unsure by about that much, and those from the blank were mostly more negative than the measured ones. This layer's mean shift is negative from the blank and positive from the stack with no layer, so the calculation doesn't show which way it moves a threshold.", "threshold_shift_of_all_cells_V": {"mean": -0.268, "standard_error": 0.071, "cells": 116, "mean_from_the_stack_with_no_layer": 0.018}, "r2SCAN": {"vacuum_step_hafnia_less_silica_eV": -1.948, "slab_gap_eV": 1.902, "highest_filled_state_shares": {"Si": 0.01, "O": 0.46, "Hf": 0.0, "Ag": 0.52, "Sn": 0.01}, "lowest_empty_state_shares": {"Si": 0.03, "O": 0.58, "Hf": 0.05, "Ag": 0.03, "Sn": 0.31}, "threshold_shift_V": -0.074, "largest_force_left_eV_per_angstrom": 0.083, "dopants": {"Ag": {"effective_coordination_number": 2.46, "oxygen_bond_angstrom": 2.241, "share_of_its_oxygens_on_Si": 0.5, "share_of_its_oxygens_on_Hf": 0.0}, "Sn": {"effective_coordination_number": 4.5, "oxygen_bond_angstrom": 2.0, "share_of_its_oxygens_on_Si": 0.45, "share_of_its_oxygens_on_Hf": 0.45}}, "Si_O_Si_bridges": 42, "oxygens_on_one_Si": 12, "O_O_bonds": 0}, "structure_from_the_learned_potentials": {"cell_angstrom": [10.5, 10.5, 29.0], "elements": "Si O Si O Si O Si Si O O O Si O Si O O O Si O O O O Si O Si O O O O Si O O O O O O Si Si Si Si Si O O O O O Si O O O O O O O O O Si O O O Si Si O O O Si O Si O O Si Si O O Hf Hf O O Hf O Hf O O O O Hf Hf O Hf O Hf O O Hf O O O O O Hf O Hf O O O O Hf O O O O Hf O O Hf O O Hf Hf O O Hf O Hf Hf O Hf O O O Hf O O O Hf O O O O O O Hf Hf O O O O O Ag O O O O Sn O Ag Sn Sn O Sn O Sn Sn O O", "tags": "010100001111110111111101100110010010111010000111100000100001010011010010121221122121122112221112211121211111221211112211122212121221221222121222111111111111111111111", "positions_angstrom": [[3.743, 9.258, 7.172], [2.923, 7.959, 14.768], [0.996, 9.025, 6.331], [1.3, 2.58, 11.09], [5.669, 6.847, 7.338], [3.729, 0.395, 7.386], [1.188, 6.043, 6.011], [9.689, 3.949, 5.78], [6.956, 10.015, 11.91], [4.853, 9.252, 13.672], [6.753, 6.538, 15.284], [8.62, 0.212, 8.719], [3.098, 7.792, 12.13], [1.608, 4.105, 10.564], [6.398, 7.084, 8.763], [5.891, 1.636, 13.686], [1.95, 0.548, 12.569], [9.16, 1.204, 15.194], [0.271, 4.512, 9.754], [8.905, 0.02, 10.308], [4.817, 6.572, 13.59], [1.732, 10.439, 10.034], [3.985, 4.706, 6.133], [10.396, 1.316, 14.098], [2.143, 1.16, 11.08], [5.349, 4.508, 5.207], [6.988, 3.467, 7.04], [4.172, 3.101, 18.311], [9.246, 9.07, 12.587], [10.188, 5.199, 8.446], [9.614, 4.097, 7.407], [1.355, 7.768, 10.222], [8.946, 6.193, 8.73], [3.477, 3.138, 6.371], [1.88, 5.392, 11.542], [4.702, 2.614, 8.453], [3.956, 7.922, 13.504], [1.214, 0.377, 14.005], [4.28, 2.988, 9.972], [4.295, 1.884, 7.068], [5.394, 5.74, 14.843], [2.595, 9.152, 6.023], [4.532, 5.652, 7.383], [8.241, 4.316, 5.074], [0.747, 9.041, 7.941], [3.003, 3.992, 9.754], [1.764, 7.012, 11.612], [8.32, 9.084, 8.258], [0.563, 7.205, 12.677], [8.18, 1.117, 6.036], [0.695, 7.567, 5.664], [9.844, 1.242, 8.046], [0.072, 10.287, 5.842], [0.232, 5.026, 5.194], [3.659, 1.616, 10.7], [2.716, 5.594, 5.608], [6.854, 4.629, 5.889], [5.634, 1.477, 6.256], [7.288, 1.22, 8.447], [5.534, 3.541, 10.779], [9.772, 1.103, 6.394], [8.32, 9.363, 11.326], [5.046, 8.304, 6.836], [3.22, 8.6, 8.565], [8.103, 7.957, 10.556], [7.987, 7.554, 8.988], [6.85, 6.189, 6.399], [1.768, 9.002, 9.239], [0.929, 5.877, 7.622], [10.278, 2.436, 5.596], [10.21, 8.254, 13.591], [7.044, 1.832, 6.951], [1.539, 5.314, 14.866], [2.978, 3.024, 21.913], [5.121, 1.195, 18.363], [1.729, 6.516, 23.499], [5.833, 4.771, 23.923], [9.164, 3.106, 18.328], [2.514, 10.105, 19.849], [0.583, 4.767, 23.926], [1.73, 3.018, 23.499], [4.043, 1.239, 20.245], [8.228, 3.018, 21.913], [6.759, 1.559, 19.576], [1.502, 1.367, 20.112], [9.641, 8.266, 22.395], [6.98, 3.019, 23.5], [5.768, 4.294, 14.247], [2.683, 3.004, 19.802], [0.585, 8.267, 23.92], [4.392, 8.27, 22.395], [5.507, 10.02, 22.11], [6.761, 4.706, 19.744], [5.193, 4.856, 18.397], [6.593, 6.604, 18.107], [0.585, 1.269, 23.922], [8.227, 6.522, 21.913], [9.251, 1.226, 20.194], [9.201, 6.535, 18.163], [5.289, 8.188, 18.538], [3.026, 4.772, 23.871], [7.968, 6.585, 19.855], [0.255, 6.515, 22.11], [5.581, 1.423, 16.482], [4.055, 8.406, 20.17], [1.472, 6.014, 17.941], [7.792, 10.049, 19.76], [9.346, 4.846, 20.24], [0.258, 3.019, 22.109], [2.976, 10.018, 21.912], [6.2, 9.97, 18.46], [9.642, 4.767, 22.396], [4.074, 4.772, 20.257], [4.283, 5.571, 16.068], [10.468, 1.374, 18.468], [1.531, 8.145, 19.848], [8.277, 1.272, 23.871], [1.728, 10.017, 23.496], [0.038, 8.346, 18.449], [9.608, 4.888, 16.255], [3.475, 10.477, 18.067], [9.642, 1.269, 22.395], [5.834, 1.269, 23.925], [6.978, 6.52, 23.498], [7.975, 3.084, 19.883], [3.027, 8.269, 23.87], [2.61, 6.417, 19.841], [3.026, 1.271, 23.864], [9.42, 8.096, 20.269], [8.274, 4.77, 23.868], [4.392, 4.77, 22.396], [1.481, 4.721, 20.068], [8.277, 8.269, 23.871], [8.226, 10.02, 21.914], [0.058, 4.646, 18.492], [5.506, 3.019, 22.111], [2.977, 6.519, 21.913], [5.835, 8.272, 23.922], [6.6, 4.149, 16.97], [0.253, 10.018, 22.109], [6.828, 8.215, 20.09], [4.394, 1.269, 22.394], [6.98, 10.019, 23.5], [5.506, 6.521, 22.108], [9.896, 1.046, 16.609], [9.184, 4.652, 12.855], [3.984, 6.491, 18.392], [0.979, 10.123, 18.455], [7.231, 4.246, 12.053], [4.591, 8.557, 16.709], [9.562, 7.272, 14.693], [1.551, 8.226, 16.867], [1.233, 2.999, 18.204], [10.155, 5.328, 14.32], [0.68, 9.36, 14.223], [6.488, 1.617, 11.154], [7.883, 5.763, 16.668], [2.956, 9.547, 16.262], [8.158, 10.401, 14.87], [6.482, 10.316, 13.829], [2.321, 0.558, 15.199], [2.434, 6.466, 16.174], [6.354, 2.757, 15.301], [8.996, 9.656, 18.293], [8.292, 2.558, 15.101]]}, "structure_after_r2SCAN": {"cell_angstrom": [10.5, 10.5, 29.0], "elements": "Si O Si O Si O Si Si O O O Si O Si O O O Si O O O O Si O Si O O O O Si O O O O O O Si Si Si Si Si O O O O O Si O O O O O O O O O Si O O O Si Si O O O Si O Si O O Si Si O O Hf Hf O O Hf O Hf O O O O Hf Hf O Hf O Hf O O Hf O O O O O Hf O Hf O O O O Hf O O O O Hf O O Hf O O Hf Hf O O Hf O Hf Hf O Hf O O O Hf O O O Hf O O O O O O Hf Hf O O O O O Ag O O O O Sn O Ag Sn Sn O Sn O Sn Sn O O", "tags": "010100001111110111111101100110010010111010000111100000100001010011010010121221122121122112221112211121211111221211112211122212121221221222121222111111111111111111111", "positions_angstrom": [[3.743, 9.258, 7.172], [2.721, 7.788, 14.798], [0.996, 9.025, 6.331], [1.262, 2.545, 11.079], [5.669, 6.847, 7.338], [3.729, 0.395, 7.386], [1.188, 6.043, 6.011], [9.689, 3.949, 5.78], [6.866, 9.918, 11.874], [4.837, 8.924, 13.76], [6.479, 6.281, 15.248], [8.608, 0.217, 8.718], [2.989, 7.75, 12.155], [1.579, 4.068, 10.556], [6.398, 7.084, 8.763], [5.677, 1.363, 13.737], [1.878, 0.541, 12.577], [9.003, 1.068, 15.159], [0.249, 4.491, 9.748], [8.855, 0.026, 10.315], [4.472, 6.27, 13.625], [1.708, 10.394, 10.053], [3.985, 4.706, 6.133], [10.246, 1.212, 14.077], [2.106, 1.13, 11.08], [5.349, 4.508, 5.207], [6.988, 3.467, 7.04], [3.776, 2.942, 18.332], [9.193, 9.08, 12.575], [10.188, 5.199, 8.446], [9.614, 4.097, 7.407], [1.329, 7.724, 10.188], [8.946, 6.193, 8.73], [3.477, 3.138, 6.371], [1.845, 5.352, 11.536], [4.702, 2.614, 8.453], [3.793, 7.721, 13.559], [1.102, 0.324, 13.98], [4.246, 2.958, 9.972], [4.295, 1.884, 7.068], [5.106, 5.466, 14.858], [2.595, 9.152, 6.023], [4.532, 5.652, 7.383], [8.241, 4.316, 5.074], [0.747, 9.041, 7.941], [2.964, 3.949, 9.736], [1.682, 6.964, 11.588], [8.318, 9.088, 8.253], [0.45, 7.148, 12.615], [8.18, 1.117, 6.036], [0.695, 7.567, 5.664], [9.844, 1.242, 8.046], [0.072, 10.287, 5.842], [0.232, 5.026, 5.194], [3.621, 1.581, 10.688], [2.716, 5.594, 5.608], [6.854, 4.629, 5.889], [5.634, 1.477, 6.256], [7.288, 1.22, 8.447], [5.461, 3.523, 10.82], [9.772, 1.103, 6.394], [8.276, 9.348, 11.302], [5.046, 8.304, 6.836], [3.22, 8.6, 8.565], [8.111, 7.937, 10.54], [7.991, 7.552, 8.973], [6.85, 6.189, 6.399], [1.762, 8.974, 9.237], [0.929, 5.877, 7.622], [10.278, 2.436, 5.596], [10.129, 8.194, 13.545], [7.044, 1.832, 6.951], [1.304, 5.192, 14.971], [2.498, 2.88, 21.927], [4.738, 1.044, 18.384], [1.25, 6.372, 23.513], [5.353, 4.626, 23.937], [8.77, 2.928, 18.335], [2.119, 9.945, 19.849], [0.103, 4.622, 23.94], [1.25, 2.874, 23.513], [3.606, 1.086, 20.261], [7.748, 2.873, 21.928], [6.335, 1.414, 19.627], [1.073, 1.203, 20.115], [9.161, 8.122, 22.409], [6.5, 2.874, 23.514], [5.447, 4.012, 14.29], [2.256, 2.847, 19.804], [0.105, 8.123, 23.934], [3.912, 8.126, 22.409], [5.027, 9.876, 22.124], [6.334, 4.557, 19.737], [4.786, 4.692, 18.352], [6.197, 6.456, 18.101], [0.105, 1.124, 23.936], [7.747, 6.377, 21.927], [8.819, 1.097, 20.241], [8.802, 6.423, 18.177], [4.893, 8.038, 18.574], [2.546, 4.628, 23.885], [7.544, 6.43, 19.86], [-0.224, 6.37, 22.124], [5.321, 1.297, 16.561], [3.616, 8.254, 20.185], [1.099, 5.828, 17.951], [7.391, 9.906, 19.79], [8.907, 4.7, 20.238], [-0.222, 2.874, 22.123], [2.496, 9.873, 21.926], [5.816, 9.815, 18.5], [9.162, 4.622, 22.41], [3.636, 4.642, 20.247], [4.038, 5.354, 16.14], [10.062, 1.189, 18.5], [1.088, 7.973, 19.86], [7.797, 1.128, 23.885], [1.248, 9.872, 23.51], [-0.361, 8.231, 18.464], [9.287, 4.788, 16.29], [3.118, 10.301, 18.077], [9.162, 1.125, 22.41], [5.354, 1.124, 23.939], [6.498, 6.375, 23.512], [7.559, 2.942, 19.886], [2.547, 8.124, 23.884], [2.183, 6.242, 19.845], [2.546, 1.126, 23.878], [8.963, 8.005, 20.261], [7.794, 4.625, 23.882], [3.912, 4.626, 22.41], [1.042, 4.564, 20.098], [7.797, 8.125, 23.885], [7.746, 9.876, 21.928], [-0.328, 4.473, 18.484], [5.026, 2.875, 22.125], [2.497, 6.375, 21.927], [5.355, 8.127, 23.936], [6.304, 3.954, 17.02], [-0.226, 9.873, 22.124], [6.403, 8.054, 20.111], [3.914, 1.124, 22.408], [6.5, 9.875, 23.514], [5.026, 6.376, 22.122], [9.721, 0.916, 16.578], [9.065, 4.547, 12.897], [3.558, 6.348, 18.366], [0.629, 9.964, 18.445], [7.154, 4.209, 12.051], [4.281, 8.408, 16.732], [9.432, 7.243, 14.644], [1.269, 8.076, 16.892], [0.844, 2.839, 18.224], [9.939, 5.274, 14.392], [0.623, 9.282, 14.185], [6.445, 1.616, 11.291], [7.523, 5.569, 16.719], [2.655, 9.398, 16.244], [8.032, 10.239, 14.864], [6.384, 10.085, 13.797], [2.184, 0.476, 15.206], [2.212, 6.338, 16.268], [6.146, 2.522, 15.315], [8.658, 9.65, 18.33], [8.086, 2.398, 15.078]]}, "run_times": ["melt and quench of 2 cells with the learned potential PET-MAD, 64 runs (165 atoms): 2,189 to 5,012 s each on 4 vCPUs (AMD EPYC, Intel Xeon).", "r²SCAN relaxation, 127 runs (165 atoms): 136 to 1,533 s each on 16 vCPUs (AMD EPYC, Intel Xeon).", "HSE06 single point, 4 runs (165 atoms): 758 to 1,166 s each on 16 vCPUs (Intel Xeon)."]}